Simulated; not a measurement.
{"material": "LaB₆ on InGaP₂(110)", "family": "metallic compounds on III–V and II–VI semiconductors", "design": {"semiconductor": "InGaP2", "face": "(110)", "contact": "LaB6"}, "name": "LaB₆ on InGaP₂(110)", "semiconductor": "InGaP2", "semiconductor_face": "(110)", "contact": "LaB6", "contact_structure": "relaxed from COD 2104747", "contact_space_group": "Pm-3m", "spin": "none, so any magnetic order is left out", "terminating_element": null, "segregated_element": null, "method": "Periodic cells of alternating semiconductor and contact, each with two interfaces and its own orientation of the contact, which takes the strain. The learned potential PET-MAD chose each cell's endings and arrangement. Our DFT code then relaxed all but the semiconductor's middle in r²SCAN (PAW, 480 eV). A barrier joins r²SCAN's Fermi level to the bulk's HSE06 band edges through the electrostatic potential in that middle, with spin–orbit coupling in the valence edge. It and the interface energy are means of the cell's two interfaces. The interface energy is against the bulk semiconductor and the strained contact, whose strain energy is the learned potential's, at the chemical potentials given, which are in the middle of any range that is left free, and against the pure element for any added atoms. That with no reservoir has each cell at the potentials that favour it least, of those that the two crystals allow with the difference between the two mixed elements held as given. A relaxation has settled once its forces are under 0.12 eV/Å and the next step promises under 0.03 eV, or once they are under 0.35 eV/Å and two steps have gained under 0.03 eV.", "check_against_measurements": {"summary": "This method failed its comparison with measurements on such contacts. Against 47 published barriers of cleanly laid contacts on III–V crystals, nearly all pure metals and two on an antimony-covered face, it was 0.30 eV off (root mean square), and 0.19 eV too low on average. The difference between two contacts on one crystal was 0.22 eV off, which is worse than the 0.17 eV of predicting none, though the difference between two semiconductors under one metal did beat that. These compounds, the ordered alloys and interface energies are unchecked. So these values are this method's, and aren't known to be a real contact's.", "properties": {}}, "notes": ["with one cell, the barrier is that of the arrangement found, and another search could give a different one", "every interface is clean and at 0 K; the search lets the outer 3 to 4 Å of each crystal mix, which for a reactive metal can take up most or all of the contact, as that may be only 11 Å thick", "the search is short and can miss the lowest arrangement, and the barriers have no image lowering or band bending", "the k-mesh is shifted to leave out the zone's centre, so states at a band's very edge aren't sampled; a negative barrier means that the Fermi level lies in the band, and its size is rough", "VASP supplied the band edges' small steps from the k-mesh to the true extrema, and the spin–orbit shift", "the two mixed elements' chemical potentials differ as the energies of formation of InP and GaP do, or as nearly as the contact allows", "InGaP₂ is an ordered crystal, which stands for the alloy with equal parts"], "caution": "Some of these results are doubtful; see the notes after them.", "electron_barrier_eV": 0.58, "hole_barrier_eV": 1.15, "hse06_band_gap_eV": 1.73, "interface_energy_J_per_m2": 0.83, "interface_energy_with_no_reservoir_J_per_m2": 2.02, "values_are": "means over the cells", "cells_without_a_result": 0, "barrier_standard_error_eV": 0.31, "barrier_standard_error_is": "from the difference between a cell's two interfaces", "chemical_potentials_against_the_elements_eV": {"In": -0.35, "Ga": -0.64, "P": -0.35, "La": -2.2, "B": -0.37}, "cells": [{"contact_face": "(100)", "contact_strains_percent": [2.2, -2.7], "area_angstrom2": 68.6, "formula": "B72Ga19In19La16P42", "electron_barrier_eV": 0.58, "hole_barrier_eV": 1.15, "interface_energy_J_per_m2": 0.83, "rough_electron_barriers_at_the_semiconductors_upper_and_lower_faces_from_the_field_in_its_middle_eV": [0.89, 0.27], "k_mesh": [6, 2, 1], "largest_force_eV_per_angstrom": 0.051, "relaxation_settled": true, "thickest_mixed_layer_angstrom": 0.0, "contact_atoms": 88, "contact_atoms_over_3.6_angstrom_from_the_semiconductors": 49, "structure_from_the_learned_potential": {"lattice_angstrom": [[0.0, 5.714, 0.0], [-12.006, 0.0, 0.0], [-1.24, -0.431, 40.899]], "species": ["B", "B", "B", "B", "B", "B", "B", "B", "B", "B", "B", "B", "B", "B", "B", "B", "B", "B", "B", "B", "La", "La", "La", "La", "P", "P", "P", "In", "P", "P", "P", "Ga", "Ga", "Ga", "In", "P", "P", "In", "In", "P", "Ga", "P", "Ga", "P", "Ga", "P", "P", "In", "P", "In", "P", "In", "Ga", "P", "Ga", "P", "Ga", "P", "P", "In", "P", "In", "P", "In", "Ga", "P", "Ga", "P", "Ga", "P", "P", "In", "P", "In", "P", "In", "Ga", "P", "Ga", "P", "Ga", "P", "P", "In", "P", "In", "P", "In", "Ga", "P", "Ga", "P", "Ga", "P", "P", "In", "In", "In", "P", "P", "Ga", "P", "P", "P", "La", "La", "La", "La", "B", "B", "B", "B", "B", "B", "B", "B", "B", "B", "B", "B", "B", "B", "B", "B", "B", "B", "B", "B", "B", "B", "B", "B", "La", "La", "La", "La", "B", "B", "B", "B", "B", "B", "B", "B", "B", "B", "B", "B", "B", "B", "B", "B", "B", "B", "B", "B", "B", "B", "B", "B", "La", "La", "La", "La", "B", "B", "B", "B"], "cartesian_positions_angstrom": [[-4.107, 4.132, -15.069], [-11.896, 4.13, -15.082], [-4.098, 0.156, -15.072], [-11.905, 0.156, -15.082], [-2.885, 1.276, -15.053], [-1.111, 1.276, -15.052], [-5.873, 0.179, -15.043], [-10.126, 4.156, -15.047], [-5.877, 4.156, -15.034], [-10.13, 0.176, -15.055], [-1.114, 3.004, -15.032], [-2.881, 3.005, -15.029], [-7.117, 3.05, -15.0], [-8.888, 3.051, -15.004], [-7.109, 1.323, -14.995], [-8.897, 1.322, -15.0], [-4.939, 5.014, -13.82], [-11.06, 5.012, -13.832], [-1.995, 2.075, -13.773], [-8.003, 2.215, -13.727], [-8.004, 5.099, -13.2], [-1.995, 5.0, -13.151], [-11.023, 2.11, -13.108], [-4.979, 2.109, -13.09], [-5.085, 4.741, -11.954], [-10.91, 4.736, -11.964], [-2.033, 2.457, -11.869], [-8.001, 2.734, -11.27], [-1.991, 1.073, -10.197], [-9.845, 1.384, -10.017], [-6.148, 1.387, -10.019], [-11.812, 0.03, -10.021], [-4.176, 0.028, -10.015], [-7.997, 5.418, -9.957], [-1.996, 2.809, -8.1], [-11.997, 4.4, -8.066], [-4.001, 4.398, -8.062], [-9.978, 2.855, -7.976], [-6.021, 2.856, -7.977], [-7.999, 4.382, -7.874], [-8.004, 0.0, -6.003], [-10.005, 1.308, -6.003], [-4.002, 0.0, -6.003], [-6.003, 1.308, -6.003], [0.0, 0.0, -6.003], [-2.001, 1.308, -6.003], [-8.004, 4.406, -4.002], [-10.005, 2.857, -4.002], [-4.002, 4.406, -4.002], [-6.003, 2.857, -4.002], [0.0, 4.406, -4.002], [-2.001, 2.857, -4.002], [-8.004, 0.0, -2.001], [-10.005, 1.308, -2.001], [-4.002, 0.0, -2.001], [-6.003, 1.308, -2.001], [0.0, 0.0, -2.001], [-2.001, 1.308, -2.001], [-8.004, 4.406, 0.0], [-10.005, 2.857, 0.0], [-4.002, 4.406, 0.0], [-6.003, 2.857, 0.0], [0.0, 4.406, 0.0], [-2.001, 2.857, 0.0], [-8.004, 0.0, 2.001], [-10.005, 1.308, 2.001], [-4.002, 0.0, 2.001], [-6.003, 1.308, 2.001], [0.0, 0.0, 2.001], [-2.001, 1.308, 2.001], [-8.004, 4.406, 4.002], [-10.005, 2.857, 4.002], [-4.002, 4.406, 4.002], [-6.003, 2.857, 4.002], [0.0, 4.406, 4.002], [-2.001, 2.857, 4.002], [-8.004, 0.0, 6.003], [-10.005, 1.308, 6.003], [-4.002, 0.0, 6.003], [-6.003, 1.308, 6.003], [0.0, 0.0, 6.003], [-2.001, 1.308, 6.003], [-8.036, 4.366, 7.91], [-5.964, 2.901, 7.969], [-3.953, 4.409, 7.996], [-10.06, 2.841, 8.028], [-0.021, 4.422, 8.05], [-1.991, 2.799, 8.069], [-8.0, 0.048, 9.788], [-5.984, 1.29, 9.89], [-4.025, 5.635, 10.05], [-10.027, 1.32, 10.096], [-0.01, 5.636, 10.136], [-2.002, 1.254, 10.138], [-7.951, 4.444, 11.706], [-10.072, 3.078, 11.953], [-2.034, 3.011, 11.968], [-6.027, 2.704, 12.016], [-4.096, 4.388, 12.064], [-0.041, 4.579, 12.304], [-7.392, 0.508, 13.112], [-9.395, 1.579, 14.267], [-3.127, 1.681, 14.298], [-6.282, 4.588, 14.496], [-3.249, 4.606, 15.325], [-0.297, 1.659, 15.456], [-9.305, 4.566, 15.541], [-6.172, 1.768, 15.602], [-0.244, 4.564, 16.133], [-9.236, 1.727, 16.209], [-3.196, 1.754, 16.219], [-6.261, 4.628, 16.349], [-11.367, 5.439, 17.428], [-1.113, 5.442, 17.431], [-11.372, 3.706, 17.431], [-1.112, 3.714, 17.436], [-4.107, 0.871, 17.474], [-8.362, 2.597, 17.478], [-4.099, 2.614, 17.476], [-10.14, 2.584, 17.451], [-8.362, 0.862, 17.487], [-10.132, 0.852, 17.457], [-2.342, 0.858, 17.47], [-5.34, 3.741, 17.536], [-2.335, 2.599, 17.473], [-7.127, 3.727, 17.555], [-5.346, 5.47, 17.553], [-7.129, 5.468, 17.568], [-6.232, 4.591, 18.792], [-3.213, 1.732, 18.719], [-0.229, 4.58, 18.698], [-9.267, 1.727, 18.712], [-6.204, 1.733, 19.638], [-3.173, 4.587, 19.54], [-0.229, 1.726, 19.544], [-9.256, 4.582, 19.587], [-6.232, 4.588, 20.458], [-3.233, 1.729, 20.419], [-0.229, 4.585, 20.401], [-9.245, 1.73, 20.416], [-7.122, 5.457, 21.685], [-4.114, 2.598, 21.672], [-1.112, 5.454, 21.654], [-10.122, 2.598, 21.666], [-7.123, 3.721, 21.684], [-4.114, 0.861, 21.674], [-1.112, 3.718, 21.655], [-10.122, 0.865, 21.67], [-5.354, 5.452, 21.692], [-2.35, 2.594, 21.666], [-11.356, 5.453, 21.656], [-8.361, 2.597, 21.67], [-5.355, 3.722, 21.693], [-2.351, 0.863, 21.668], [-11.356, 3.72, 21.657], [-8.36, 0.867, 21.674], [-6.246, 4.586, 22.93], [-3.228, 1.729, 22.92], [-0.227, 4.585, 22.898], [-9.243, 1.735, 22.93], [-6.233, 1.727, 23.757], [-3.216, 4.578, 23.73], [-0.207, 1.726, 23.734], [-9.224, 4.593, 23.731], [-6.248, 4.582, 24.606], [-3.236, 1.722, 24.617], [-0.228, 4.582, 24.586], [-9.241, 1.746, 24.641]]}, "structure_relaxed_in_r2scan": {"lattice_angstrom": [[0.0, 5.714, 0.0], [-12.006, 0.0, 0.0], [-1.24, -0.397, 40.896]], "species": ["B", "B", "B", "B", "B", "B", "B", "B", "B", "B", "B", "B", "B", "B", "B", "B", "B", "B", "B", "B", "La", "La", "La", "La", "P", "P", "P", "In", "P", "P", "P", "Ga", "Ga", "Ga", "In", "P", "P", "In", "In", "P", "Ga", "P", "Ga", "P", "Ga", "P", "P", "In", "P", "In", "P", "In", "Ga", "P", "Ga", "P", "Ga", "P", "P", "In", "P", "In", "P", "In", "Ga", "P", "Ga", "P", "Ga", "P", "P", "In", "P", "In", "P", "In", "Ga", "P", "Ga", "P", "Ga", "P", "P", "In", "P", "In", "P", "In", "Ga", "P", "Ga", "P", "Ga", "P", "P", "In", "In", "In", "P", "P", "Ga", "P", "P", "P", "La", "La", "La", "La", "B", "B", "B", "B", "B", "B", "B", "B", "B", "B", "B", "B", "B", "B", "B", "B", "B", "B", "B", "B", "B", "B", "B", "B", "La", "La", "La", "La", "B", "B", "B", "B", "B", "B", "B", "B", "B", "B", "B", "B", "B", "B", "B", "B", "B", "B", "B", "B", "B", "B", "B", "B", "La", "La", "La", "La", "B", "B", "B", "B"], "cartesian_positions_angstrom": [[-4.095, 4.111, -15.096], [-11.899, 4.113, -15.107], [-4.092, 0.14, -15.074], [-11.9, 0.141, -15.085], [-2.88, 1.256, -15.077], [-1.105, 1.257, -15.08], [-5.874, 0.157, -15.075], [-10.119, 4.123, -15.061], [-5.871, 4.122, -15.052], [-10.116, 0.158, -15.086], [-1.105, 3.0, -15.074], [-2.88, 2.998, -15.071], [-7.113, 3.03, -15.016], [-8.876, 3.03, -15.021], [-7.1, 1.282, -15.053], [-8.889, 1.282, -15.052], [-4.944, 4.988, -13.831], [-11.046, 4.987, -13.843], [-1.993, 2.09, -13.807], [-7.994, 2.15, -13.742], [-7.999, 5.115, -13.245], [-1.991, 5.011, -13.175], [-11.011, 2.096, -13.107], [-4.975, 2.092, -13.109], [-5.123, 4.751, -11.968], [-10.865, 4.768, -11.979], [-1.992, 2.463, -11.911], [-7.995, 2.751, -11.288], [-2.0, 1.095, -10.206], [-9.858, 1.373, -10.032], [-6.153, 1.371, -10.024], [-11.833, 0.016, -10.029], [-4.176, 0.02, -10.029], [-8.007, 5.421, -9.942], [-2.005, 2.802, -8.107], [-12.008, 4.395, -8.054], [-4.006, 4.399, -8.054], [-9.994, 2.842, -7.993], [-6.019, 2.846, -7.99], [-8.007, 4.362, -7.861], [-8.004, 0.0, -6.003], [-10.005, 1.308, -6.003], [-4.002, 0.0, -6.003], [-6.003, 1.308, -6.003], [0.0, 0.0, -6.003], [-2.001, 1.308, -6.003], [-8.004, 4.406, -4.002], [-10.005, 2.857, -4.002], [-4.002, 4.406, -4.002], [-6.003, 2.857, -4.002], [0.0, 4.406, -4.002], [-2.001, 2.857, -4.002], [-8.004, 0.0, -2.001], [-10.005, 1.308, -2.001], [-4.002, 0.0, -2.001], [-6.003, 1.308, -2.001], [0.0, 0.0, -2.001], [-2.001, 1.308, -2.001], [-8.004, 4.406, 0.0], [-10.005, 2.857, 0.0], [-4.002, 4.406, 0.0], [-6.003, 2.857, 0.0], [0.0, 4.406, 0.0], [-2.001, 2.857, 0.0], [-8.004, 0.0, 2.001], [-10.005, 1.308, 2.001], [-4.002, 0.0, 2.001], [-6.003, 1.308, 2.001], [0.0, 0.0, 2.001], [-2.001, 1.308, 2.001], [-8.004, 4.406, 4.002], [-10.005, 2.857, 4.002], [-4.002, 4.406, 4.002], [-6.003, 2.857, 4.002], [0.0, 4.406, 4.002], [-2.001, 2.857, 4.002], [-8.004, 0.0, 6.003], [-10.005, 1.308, 6.003], [-4.002, 0.0, 6.003], [-6.003, 1.308, 6.003], [0.0, 0.0, 6.003], [-2.001, 1.308, 6.003], [-8.034, 4.358, 7.904], [-5.967, 2.892, 7.982], [-3.956, 4.398, 7.988], [-10.06, 2.833, 8.042], [-0.014, 4.419, 8.039], [-1.983, 2.801, 8.072], [-7.998, 0.04, 9.783], [-5.978, 1.278, 9.902], [-4.013, 5.623, 10.045], [-10.015, 1.32, 10.107], [0.01, 5.623, 10.135], [-1.99, 1.236, 10.112], [-7.941, 4.443, 11.7], [-10.056, 3.059, 12.005], [-2.027, 2.994, 11.937], [-6.004, 2.718, 12.021], [-4.07, 4.4, 12.063], [-0.04, 4.554, 12.3], [-7.38, 0.517, 13.11], [-9.343, 1.602, 14.33], [-3.185, 1.727, 14.352], [-6.29, 4.579, 14.503], [-3.27, 4.628, 15.333], [-0.256, 1.698, 15.573], [-9.283, 4.576, 15.6], [-6.186, 1.788, 15.613], [-0.227, 4.595, 16.207], [-9.235, 1.75, 16.262], [-3.197, 1.772, 16.258], [-6.265, 4.646, 16.359], [-11.362, 5.466, 17.497], [-1.116, 5.466, 17.495], [-11.369, 3.726, 17.497], [-1.11, 3.735, 17.494], [-4.117, 0.899, 17.515], [-8.353, 2.625, 17.542], [-4.11, 2.637, 17.523], [-10.134, 2.616, 17.502], [-8.355, 0.885, 17.54], [-10.129, 0.863, 17.525], [-2.342, 0.876, 17.516], [-5.338, 3.762, 17.551], [-2.337, 2.63, 17.516], [-7.132, 3.748, 17.595], [-5.344, 5.495, 17.577], [-7.131, 5.49, 17.597], [-6.231, 4.618, 18.814], [-3.215, 1.759, 18.76], [-0.234, 4.602, 18.767], [-9.264, 1.748, 18.77], [-6.244, 1.753, 19.641], [-3.185, 4.608, 19.59], [-0.23, 1.749, 19.562], [-9.271, 4.612, 19.585], [-6.226, 4.608, 20.46], [-3.233, 1.752, 20.425], [-0.231, 4.606, 20.425], [-9.243, 1.754, 20.432], [-7.12, 5.48, 21.694], [-4.116, 2.621, 21.68], [-1.114, 5.478, 21.675], [-10.122, 2.626, 21.686], [-7.121, 3.738, 21.686], [-4.116, 0.877, 21.679], [-1.113, 3.733, 21.677], [-10.119, 0.879, 21.688], [-5.348, 5.479, 21.695], [-2.346, 2.621, 21.677], [-11.352, 5.481, 21.678], [-8.354, 2.627, 21.678], [-5.348, 3.735, 21.695], [-2.346, 0.877, 21.673], [-11.353, 3.734, 21.675], [-8.354, 0.88, 21.689], [-6.238, 4.604, 22.936], [-3.228, 1.743, 22.925], [-0.227, 4.605, 22.919], [-9.238, 1.768, 22.94], [-6.252, 1.746, 23.787], [-3.226, 4.598, 23.759], [-0.218, 1.745, 23.761], [-9.238, 4.609, 23.78], [-6.239, 4.592, 24.585], [-3.23, 1.735, 24.582], [-0.228, 4.594, 24.574], [-9.233, 1.767, 24.607]]}}], "notes_on_the_results": {"notes": ["in cell 1 the two interfaces together are rich in the semiconductor's anions, as the search could choose among a face's endings and add atoms; a real contact with fewer to draw on could have another barrier", "the search could add or remove atoms at the chemical potentials given, as if from a reservoir, and the interface energy includes what that gained; had the two crystals been their only source, with pure elements left over or the alloy's proportions shifted, the same cells would give 2.02 J/m², or less if those elements reacted in turn"]}, "run_times": ["structure search with the learned potential PET-MAD, 4 runs (121 to 187 atoms): 911 to 1,292 s each on 16 vCPUs (AMD EPYC).", "r²SCAN relaxation in our DFT code (168 atoms): 226 s on 16 vCPUs (Intel Xeon).", "r²SCAN single point in our DFT code (168 atoms): 500 s on 16 vCPUs (AMD EPYC)."]}